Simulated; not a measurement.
{"formula": "TaPd2Pt8", "space_group": "C2/m", "property": "Bader charges", "method": {"name": "r²SCAN, with Bader's analysis of the density", "program": "our DFT code", "known_error": "In our tests on over 100 crystals, our DFT code's and VASP's mean charges of an element differed by 0.01 e in the median, and by about 0.3 e at most, in perchlorates, where our DFT code's match a calculation with all the electrons."}, "notes": ["Sites are numbered by element in the order of the structure's list, and are given only where an element's atoms differ by 0.05 e or more.", "A Bader charge is not an oxidation state: in a salt it's usually smaller, and in an alloy it also counts how the atoms share the space.", "Our own script averages the atoms' charges, and gives any maximum of the density on a bond between two like atoms of a non-metal or metalloid to those atoms.", "Electrons between the atoms, as in an electride, count as an atom's unless the density has a maximum there.", "The values leave out spin–orbit coupling."], "values": {"mean_charges_e": {"Ta": 1.92, "Pd": 0.1, "Pt": -0.26}, "charges_of_unlike_sites_e": {"Pt1": -0.23, "Pt2": -0.23, "Pt3": -0.31, "Pt4": -0.29}, "mean_basin_volumes_Å3": {"Ta": 11.2, "Pd": 14.3, "Pt": 16.2}}, "structure": {"cell": {"a": 14.236, "b": 3.925, "c": 6.274, "beta": 105.41}, "sites": [["Ta", "2a", 0, 0, 0], ["Pd", "4i", 0.2762, 0, 0.3691], ["Pt", "4i", 0.0896, 0, 0.4396], ["Pt", "4i", 0.1805, 0, 0.9123], ["Pt", "4i", 0.3672, 0, 0.8257], ["Pt", "4i", 0.4545, 0, 0.2711]], "relaxed_in": "r²SCAN", "starting_structure": "a calculated one from the Alexandria database"}, "ground_state": {"method": "r²SCAN", "program": "our DFT code", "energy_above_hull_meV_per_atom": 10, "magnetic_order": "none"}, "run_times": {"this_property": ["Our DFT code, r²SCAN single point with Bader charges (11 atoms, 600 k-points): 23 s on 16 vCPUs (AMD EPYC)."]}}